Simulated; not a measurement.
{"formula": "Tl4Ta2S11", "space_group": "P-1", "property": "a calculation that gave no result", "of": "a U for most anions' p and metals' d shells, and the gap", "method": {"name": "ACBN0, starting from the crystal as relaxed in r²SCAN+rVV10", "program": "Octopus 16.4", "in_general": "ACBN0 gives most anions' p shells and most metals' filled or filling d shells a U, from their Hartree–Fock energy, self-consistently in PBEsol without spin–orbit coupling. Its orbitals aren't orthogonalised, which can change gaps by 1 eV. A magnet starts from its ground state's order, and its orbitals' states aren't searched. On 67 crystals, four magnetic, our tests missed measured gaps by 0.5 eV on average, and by up to 2.4. Our own scripts read the gaps from them."}, "notes": ["Its times may leave out other runs that it had begun."], "structure": {"cell": {"a": 7.716, "b": 8.872, "c": 13.251, "alpha": 73.02, "beta": 88.76, "gamma": 85.9}, "sites": [["Tl", "2i", 0.0035, 0.278, 0.3834], ["Tl", "2i", 0.2494, 0.5902, 0.9169], ["Tl", "2i", 0.2819, 0.0278, 0.9316], ["Tl", "2i", 0.4347, 0.2391, 0.522], ["Ta", "2i", 0.1644, 0.8887, 0.3105], ["Ta", "2i", 0.3824, 0.631, 0.198], ["S", "2i", 0.0295, 0.3208, 0.616], ["S", "2i", 0.0966, 0.9337, 0.7484], ["S", "2i", 0.1028, 0.5589, 0.1532], ["S", "2i", 0.1081, 0.8003, 0.1318], ["S", "2i", 0.1322, 0.1381, 0.1693], ["S", "2i", 0.2296, 0.9593, 0.4571], ["S", "2i", 0.2307, 0.5989, 0.3903], ["S", "2i", 0.3826, 0.5156, 0.685], ["S", "2i", 0.4583, 0.3467, 0.257], ["S", "2i", 0.4666, 0.8675, 0.2465], ["S", "2i", 0.4813, 0.2994, 0.9636]], "relaxed_in": "r²SCAN+rVV10", "starting_structure": "a measured one from the Crystallography Open Database"}, "notes_on_the_results": {"notes": ["The calculation was stopped at our limit on time or memory, which doesn't show that ACBN0 fails here."]}, "run_times": {"this_calculation": ["Octopus, PBEsol ACBN0 self-consistent DFT+U ground state, unfinished (34 atoms, 2×2×2 k-mesh, 46×52×78 real-space grid): 5.8 h on 32 vCPUs (Intel Xeon)."]}}